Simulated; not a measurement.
{"defect": "a vacancy of As", "place": "2.1 Å into the Al₀.₂₅Ga₀.₇₅As from interface 1, the (001) interface of GaAs under Al₀.₂₅Ga₀.₇₅As", "stack": "Al₀.₂₅Ga₀.₇₅As on GaAs(001)", "series": ["the As vacancy in a stack of Al₀.₂₅Ga₀.₇₅As on GaAs(001), by its depth at interface 1, the (001) interface of GaAs under Al₀.₂₅Ga₀.₇₅As"], "model": "The clean cell has 192 atoms and is 11.3 × 11.3 Å in the plane. It repeats 18 Å of GaAs and 16 Å of Al₀.₂₅Ga₀.₇₅As, with no vacuum. The cell is a coherent (001) superlattice of 18 Å of GaAs and 16 Å of Al₀.₂₅Ga₀.₇₅As, with GaAs's r²SCAN lattice constant in the plane (a = 5.668 Å). An alloy is ordered, so that each site's four neighbours have their sublattice's mean composition, and its band edges differ somewhat from a random one's. The alloy's cation planes are in turn pure Ga and half Al, so its nearest Al lies 3.5 Å from interface 1 and 0.7 Å from interface 2. It was built from the ideal lattices, and r²SCAN relaxed its atoms and its period.", "method": "Plane-wave PAW DFT in our DFT code, with waves that fade out about a cutoff of 510 eV and end at 561, the one k-point (¼, ¼, ¼) and 0.01 eV of Gaussian smearing. The meta-GGA r²SCAN and the screened hybrid HSE06 each relaxed all the atoms, at a fixed lattice. The learned potential PET-MAD, which knows no charge, relaxed 70 starts near this site and proposed 32 forms. Rough neutral single points, and then the relaxed states' orbitals, suggested which charges could be stable with the Fermi level between about -0.2 and 1.5 eV on HSE06's scale below. No charge past ±4 was tried, nor past ±2 in a cell that differs from the clean one only by an O atom or an added H. r²SCAN relaxed the likeliest forms, and some that were built by rule, with the charge +3, +2, +1, 0, −1, −2, −3 or −4. In each charge that it held, it also relaxed any new form among the lowest two that another learned potential found from those forms and 32 or more distortions. That search had two rounds, whose starts and forms are counted together, repeats included. The second had more and other distortions, and handed up to twice as many forms to r²SCAN. HSE06 relaxed the lowest of them and further starts, with the charge +3, +2, +1, 0, −1, −2 or −3. Each charge's lowest state was then solved again, in every functional, with a free spin and a search for lower electronic states. A charge counts only if it stays at the defect. Its periodic images are removed by this study's own solution of Komsa and Pasquarello's model, with a Gaussian charge and a fitted dipole between layers of calculated permittivity, lined up at the far atoms. As a check, HSE06 relaxed each state again in a cell of twice the area, without that search. A layer's band edges are calculated apart, in the same functional on a k-mesh, and lined up by the potential at its inner atoms. They are the bulk material's, and lack a thin layer's confinement, though a monolayer's are those of the lone sheet. A crystal's have r²SCAN's shift from spin–orbit coupling, which nothing else has, and a glass's lie in the tails of its bands. No energy has vibrations or temperature.", "known_errors": "Against 10 measured levels of dangling bonds at Si and SiC under SiO₂, HSE06 was 0.58 eV off on average (28% of the gap). That failed our check, as it did no better between like cases than predicting no change. On Si its +1/0 levels were on average 0.31 eV too low (28%), and its 0/−1 levels 0.13 eV too high (12%). On SiC those of a C adatom over a second-layer C, which may not be the measured centre, were 2.01 eV too high (62%). Against 46 measured levels of main-group defects in bulk crystals, placed in the middle of such stacks' channels, HSE06 gave a value for 43, and was 0.13 eV off on average (7% of the gap). That missed our marks, but beat predicting no change between like cases. Against 24 measured levels of transition metals placed likewise, HSE06 was 0.18 eV off on average (13% of the gap). That passed our check. Against 7 measured valence offsets of heterojunctions, HSE06 was 0.12 eV off on average (23% of their size). That missed our marks, but beat predicting no change between like cases. HSE06's isotropic hyperfine couplings were a median of 22% from 9 measured ones. That missed our marks, but beat predicting no change between like cases. A 4×4 k-mesh moved r²SCAN's formation energies of seven defects by up to 0.03 eV (about 1%) in a stack on Si that is 12 Å wide, and a Si vacancy's by 0.18 eV (about 5%) in one of 11 Å. The search for forms had one round unless the method says two, and it can miss a lower one, above all in a glass. After one round, a harder search put some charge over 0.1 eV lower in r²SCAN in 18 of 70 random defects, by 0.55 eV on average (19% of those formation energies) and up to 1.3. After two, a third round did so in 8 of 50 others, by 0.47 eV on average (23% of those formation energies) and up to 1.0. A state with fewer than two unpaired electrons had our DFT code's light search for lower electronic states, and its standard one lowered none of 180 such states. In 139 defects, VASP's r²SCAN levels on the same structures differed by 0.02 eV on average (0.8% of the first layer's HSE06 gap).", "notes": ["A cell of twice the area moves HSE06's energy of charge −1 by +0.25 eV, −2 by +0.18 eV and −3 by +0.17 eV, so the values aren't converged to better than that.", "At a level outside the gap of GaAs, one of the two charges would in time give its carrier to those bands. It stays at the defect here, since this thin cell's gap is wider or its own atoms hold it."], "conventions": "Edges, levels and orbitals count from each functional's own valence edge of GaAs, where that layer comes nearest to the defect. A formation energy has the Fermi level there, and exchanges atoms with grey As. A solid element has its r²SCAN structure, with rVV10 for As, a dense k-mesh, and no spin unless it's Cr, Mn, Fe, Co or Ni. Atoms keep their numbers in the clean stack. The near atoms' places count from the defect's centre, with z across the layers. Each is at its periodic image nearest that, so a bond may cross the cell's edge. An IAO charge is an atom's charge in our DFT code's intrinsic atomic orbitals. A distortion includes any shift of whole layers against each other, which so small a cell can exaggerate.", "the_site_in_the_clean_stack_in_HSE06": {"atoms": [{"atom": "As114", "bonds_angstrom": ["Al 2.451", "Ga 2.456", "Ga 2.456", "Ga 2.456"], "bond_angles_degrees": [109.3, 109.4, 109.4, 109.5, 109.6, 109.6], "iao_charge": -0.14}], "distances_between_its_neighbours_angstrom": [4.01, 4.01, 4.01, 4.01, 4.01, 4.01]}, "band_edges_eV": {"HSE06": {"GaAs": {"valence": 0.0, "conduction": 1.25}, "Al₀.₂₅Ga₀.₇₅As": {"valence": -0.14, "conduction": 1.44}}, "HISS": {"GaAs": {"valence": 0.0, "conduction": 1.62}, "Al₀.₂₅Ga₀.₇₅As": {"valence": -0.15, "conduction": 1.8}}, "TASK": {"GaAs": {"valence": 0.0, "conduction": 1.56}, "Al₀.₂₅Ga₀.₇₅As": {"valence": -0.16, "conduction": 1.76}}, "r²SCAN": {"GaAs": {"valence": 0.0, "conduction": 0.85}, "Al₀.₂₅Ga₀.₇₅As": {"valence": -0.14, "conduction": 1.06}}, "G₀W₀ from HSE06, in the bulk crystal, on HSE06's scale, with no like correction to the defect's levels": {"known_error": "G₀W₀'s edges aren't shown to be better than the hybrids'. It has no vertex terms or vibrations, its gap of Si is 1.41 eV, or 26% over the 1.12 measured at room temperature, and a start from r²SCAN made seven crystals' gaps 6 to 15% narrower.", "GaAs": {"valence": -0.58, "conduction": 0.91}, "Al₀.₂₅Ga₀.₇₅As": {"valence": -0.73, "conduction": 1.12}}}, "lowest held charges as the Fermi level rises through the gap of GaAs": {"HSE06": ["+1", "−1", "−3"], "HISS": ["+3", "+1", "−1", "−3"], "TASK": ["+1", "−1", "−3"], "r²SCAN": ["+1", "−1", "−3"]}, "charge_transition_levels": [{"charges": "+3/+2", "eV": {"HSE06": 0.03, "HISS": 0.21, "TASK": -0.1, "r²SCAN": -0.22}, "against GaAs": {"in the gap": ["HSE06", "HISS"], "under the valence edge": ["TASK", "r²SCAN"]}, "in_HSE06": {"both_charges_can_be_the_lowest": false, "mass_weighted_distortion_angstrom_root_u": 4.5, "from the edges of GaAs, eV": {"over_valence": 0.03, "under_conduction": 1.22}, "from the edges of Al₀.₂₅Ga₀.₇₅As, eV": {"over_valence": 0.17, "under_conduction": 1.41}, "at the fixed atoms of charge +3": {"vertical_level_eV": 0.41, "relaxation_energy_eV": 0.38}, "eV in a cell of twice the area": 0.05}}, {"charges": "+3/+1", "eV": {"HSE06": -0.13, "HISS": 0.1, "TASK": -0.3, "r²SCAN": -0.33}, "against GaAs": {"under the valence edge": ["HSE06", "TASK", "r²SCAN"], "in the gap": ["HISS"]}, "in_HSE06": {"both_charges_can_be_the_lowest": true, "mass_weighted_distortion_angstrom_root_u": 13.1, "from the edges of GaAs, eV": {"over_valence": -0.13, "under_conduction": 1.38}, "from the edges of Al₀.₂₅Ga₀.₇₅As, eV": {"over_valence": 0.0, "under_conduction": 1.57}, "eV in a cell of twice the area": -0.12}}, {"charges": "+2/+1", "eV": {"HSE06": -0.3, "HISS": 0.0, "TASK": -0.49, "r²SCAN": -0.45}, "against GaAs": {"under the valence edge": ["HSE06", "TASK", "r²SCAN"], "in the gap": ["HISS"]}, "in_HSE06": {"both_charges_can_be_the_lowest": false, "mass_weighted_distortion_angstrom_root_u": 10.3, "from the edges of GaAs, eV": {"over_valence": -0.3, "under_conduction": 1.55}, "from the edges of Al₀.₂₅Ga₀.₇₅As, eV": {"over_valence": -0.16, "under_conduction": 1.73}, "at the fixed atoms of charge +2": {"vertical_level_eV": 0.39, "relaxation_energy_eV": 0.69}, "eV in a cell of twice the area": -0.29}}, {"charges": "+1/0", "eV": {"HSE06": 0.68, "HISS": 0.95, "TASK": 0.6, "r²SCAN": 0.41}, "against GaAs": {"in the gap": ["HSE06", "HISS", "TASK", "r²SCAN"]}, "in_HSE06": {"both_charges_can_be_the_lowest": false, "mass_weighted_distortion_angstrom_root_u": 8.1, "from the edges of GaAs, eV": {"over_valence": 0.68, "under_conduction": 0.57}, "from the edges of Al₀.₂₅Ga₀.₇₅As, eV": {"over_valence": 0.81, "under_conduction": 0.76}, "at the fixed atoms of charge +1": {"vertical_level_eV": 1.13, "relaxation_energy_eV": 0.45}, "at the fixed atoms of charge 0": {"vertical_level_eV": 0.25, "relaxation_energy_eV": 0.43}, "eV in a cell of twice the area": 0.78}}, {"charges": "+1/−1", "eV": {"HSE06": 0.65, "HISS": 0.91, "TASK": 0.58, "r²SCAN": 0.41}, "against GaAs": {"in the gap": ["HSE06", "HISS", "TASK", "r²SCAN"]}, "in_HSE06": {"both_charges_can_be_the_lowest": true, "mass_weighted_distortion_angstrom_root_u": 10.4, "note": "The two charges differ in their bonds, so the distortion and any relaxation energy include that rebonding, which may have a barrier.", "from the edges of GaAs, eV": {"over_valence": 0.65, "under_conduction": 0.6}, "from the edges of Al₀.₂₅Ga₀.₇₅As, eV": {"over_valence": 0.79, "under_conduction": 0.78}, "eV in a cell of twice the area": 0.77}}, {"charges": "0/−1", "eV": {"HSE06": 0.62, "HISS": 0.87, "TASK": 0.56, "r²SCAN": 0.41}, "against GaAs": {"in the gap": ["HSE06", "HISS", "TASK", "r²SCAN"]}, "in_HSE06": {"both_charges_can_be_the_lowest": false, "mass_weighted_distortion_angstrom_root_u": 3.3, "note": "The two charges differ in their bonds, so the distortion and any relaxation energy include that rebonding, which may have a barrier.", "from the edges of GaAs, eV": {"over_valence": 0.62, "under_conduction": 0.62}, "from the edges of Al₀.₂₅Ga₀.₇₅As, eV": {"over_valence": 0.76, "under_conduction": 0.81}, "at the fixed atoms of charge 0": {"vertical_level_eV": 0.94, "relaxation_energy_eV": 0.32}, "at the fixed atoms of charge −1": {"vertical_level_eV": 0.34, "relaxation_energy_eV": 0.28}, "eV in a cell of twice the area": 0.76}}, {"charges": "−1/−2", "eV": {"HSE06": 1.15, "HISS": 1.42, "TASK": 1.1, "r²SCAN": 0.85}, "against GaAs": {"in the gap": ["HSE06", "HISS", "TASK", "r²SCAN"]}, "in_HSE06": {"both_charges_can_be_the_lowest": false, "mass_weighted_distortion_angstrom_root_u": 6.0, "from the edges of GaAs, eV": {"over_valence": 1.15, "under_conduction": 0.1}, "from the edges of Al₀.₂₅Ga₀.₇₅As, eV": {"over_valence": 1.28, "under_conduction": 0.29}, "at the fixed atoms of charge −1": {"vertical_level_eV": 1.62, "relaxation_energy_eV": 0.47}, "at the fixed atoms of charge −2": {"vertical_level_eV": 0.72, "relaxation_energy_eV": 0.43}, "eV in a cell of twice the area": 1.07}}, {"charges": "−1/−3", "eV": {"HSE06": 1.11, "HISS": 1.36, "TASK": 1.07, "r²SCAN": 0.84}, "against GaAs": {"in the gap": ["HSE06", "HISS", "TASK", "r²SCAN"]}, "in_HSE06": {"both_charges_can_be_the_lowest": true, "mass_weighted_distortion_angstrom_root_u": 8.5, "note": "The two charges differ in their bonds, so the distortion and any relaxation energy include that rebonding, which may have a barrier.", "from the edges of GaAs, eV": {"over_valence": 1.11, "under_conduction": 0.14}, "from the edges of Al₀.₂₅Ga₀.₇₅As, eV": {"over_valence": 1.25, "under_conduction": 0.32}, "eV in a cell of twice the area": 1.07}}, {"charges": "−2/−3", "eV": {"HSE06": 1.08, "HISS": 1.29, "TASK": 1.05, "r²SCAN": 0.82}, "against GaAs": {"in the gap": ["HSE06", "HISS", "TASK", "r²SCAN"]}, "in_HSE06": {"both_charges_can_be_the_lowest": false, "mass_weighted_distortion_angstrom_root_u": 3.4, "note": "The two charges differ in their bonds, so the distortion and any relaxation energy include that rebonding, which may have a barrier.", "from the edges of GaAs, eV": {"over_valence": 1.08, "under_conduction": 0.17}, "from the edges of Al₀.₂₅Ga₀.₇₅As, eV": {"over_valence": 1.21, "under_conduction": 0.36}, "at the fixed atoms of charge −2": {"vertical_level_eV": 1.42, "relaxation_energy_eV": 0.35}, "at the fixed atoms of charge −3": {"vertical_level_eV": 0.78, "relaxation_energy_eV": 0.29}, "eV in a cell of twice the area": 1.07}}], "U = E(q+1) + E(q−1) − 2E(q), in eV, by q": {"+2": {"HSE06": -0.33, "HISS": -0.21, "TASK": -0.39, "r²SCAN": -0.23}, "+1": {"HSE06": 0.97, "HISS": 0.95, "TASK": 1.09, "r²SCAN": 0.86}, "0": {"HSE06": -0.05, "HISS": -0.08, "TASK": -0.03, "r²SCAN": -0.01}, "−1": {"HSE06": 0.52, "HISS": 0.55, "TASK": 0.54, "r²SCAN": 0.44}, "−2": {"HSE06": -0.07, "HISS": -0.13, "TASK": -0.04, "r²SCAN": -0.03}}, "charge_states": [{"charge": "+3", "formation_energy_eV": {"HSE06": 3.42, "HISS": 3.26, "r²SCAN": 4.08}, "in_HSE06": {"net_spin_moment_mu_B": 0, "atoms": [{"atom": "Al121", "bonds_angstrom": {"As136": 2.384, "As129": 2.385, "As119": 2.394}, "bond_angles_degrees": [118.6, 118.9, 118.9], "iao_charge": 0.44, "iao_charge_in_the_clean_stack": 0.31}, {"atom": "Ga106", "bonds_angstrom": {"As104": 2.388, "As98": 2.39, "As120": 2.397}, "bond_angles_degrees": [118.1, 118.7, 118.7], "iao_charge": 0.25, "iao_charge_in_the_clean_stack": 0.09}, {"atom": "Ga109", "bonds_angstrom": {"As97": 2.388, "As102": 2.39, "As117": 2.397}, "bond_angles_degrees": [118.1, 118.7, 118.7], "iao_charge": 0.25, "iao_charge_in_the_clean_stack": 0.09}, {"atom": "Ga126", "bonds_angstrom": {"As134": 2.39, "As130": 2.39, "As118": 2.404}, "bond_angles_degrees": [118.3, 118.4, 119.1], "iao_charge": 0.25, "iao_charge_in_the_clean_stack": 0.09}], "distances_across_the_defect_angstrom": {"Ga106–Ga109": 4.87, "Al121–Ga126": 4.88, "Ga109–Ga126": 4.91, "Ga106–Ga126": 4.91, "Al121–Ga109": 4.91, "Al121–Ga106": 4.91}, "largest_move_of_a_host_atom_angstrom": {"within 5 Å": 0.56, "beyond": 0.08}, "localised_orbitals": [{"eV": 0.43, "spin": "both", "filling": 0.0, "share_on_the_near_atoms": 0.7, "largest_shares": {"Ga126": 0.15, "Al121": 0.14, "Ga106": 0.12, "Ga109": 0.12}}, {"eV": 1.19, "spin": "both", "filling": 0.0, "share_on_the_near_atoms": 0.57, "largest_shares": {"Ga109": 0.19, "Ga106": 0.19, "Ga107": 0.04, "Ga112": 0.04}}, {"eV": 1.43, "spin": "both", "filling": 0.0, "share_on_the_near_atoms": 0.43, "largest_shares": {"Ga126": 0.08, "Ga109": 0.06, "Ga106": 0.05, "Al121": 0.04}}], "included_correction_for_periodic_images_eV": 0.37, "near_atoms_angstrom": {"Ga109": [1.72, 1.73, -1.74], "Ga106": [-1.73, -1.72, -1.74], "Ga126": [1.72, -1.72, 1.76], "Al121": [-1.73, 1.73, 1.75], "As118": [2.85, -2.85, -0.03], "As119": [-2.86, 2.86, -0.04], "As120": [-2.86, -2.85, 0.04], "As117": [2.85, 2.87, 0.04], "As136": [-2.85, -0.04, 2.88], "As129": [0.04, 2.85, 2.88], "As98": [0.04, -2.85, -2.88], "As102": [2.86, -0.03, -2.88], "As97": [-0.04, 2.86, -2.88], "As104": [-2.86, 0.04, -2.88], "As130": [-0.05, -2.86, 2.89], "As134": [2.86, 0.05, 2.89], "Ga94": [1.4, -1.4, -4.34]}}, "change of HSE06's formation energy in a cell of twice the area, eV": -0.02}, {"charge": "+2", "formation_energy_eV": {"HSE06": 3.45, "HISS": 3.47, "r²SCAN": 3.86}, "in_HSE06": {"net_spin_moment_mu_B": 1, "atoms": [{"atom": "Al121", "bonds_angstrom": {"As136": 2.429, "As129": 2.429, "As119": 2.44}, "bond_angles_degrees": [110.9, 111.0, 111.0], "iao_charge": 0.25, "iao_charge_in_the_clean_stack": 0.31}, {"atom": "Ga106", "bonds_angstrom": {"As104": 2.4, "As120": 2.403, "As98": 2.405}, "bond_angles_degrees": [116.0, 116.5, 117.3], "iao_charge": 0.19, "iao_charge_in_the_clean_stack": 0.09}, {"atom": "Ga109", "bonds_angstrom": {"As97": 2.399, "As117": 2.403, "As102": 2.404}, "bond_angles_degrees": [116.1, 116.6, 117.3], "iao_charge": 0.19, "iao_charge_in_the_clean_stack": 0.09}, {"atom": "Ga126", "bonds_angstrom": {"As130": 2.405, "As134": 2.405, "As118": 2.422}, "bond_angles_degrees": [115.0, 115.0, 116.7], "iao_charge": 0.15, "iao_charge_in_the_clean_stack": 0.09}], "distances_across_the_defect_angstrom": {"Al121–Ga126": 4.26, "Al121–Ga106": 4.35, "Al121–Ga109": 4.35, "Ga106–Ga126": 4.58, "Ga109–Ga126": 4.58, "Ga106–Ga109": 4.62}, "largest_move_of_a_host_atom_angstrom": {"within 5 Å": 0.38, "beyond": 0.05}, "hirshfeld_spins": {"Al121": 0.3, "Ga126": 0.14, "Ga106": 0.09, "Ga109": 0.09}, "hyperfine_couplings_MHz": [{"atom": "Al121", "isotope": "Al-27", "isotropic": 161.7, "principal_values": [138.8, 139.0, 207.1]}, {"atom": "Ga126", "isotope": "Ga-69", "isotropic": 56.3, "principal_values": [32.1, 32.3, 104.7]}, {"atom": "Ga106", "isotope": "Ga-69", "isotropic": 20.2, "principal_values": [6.8, 7.0, 46.8]}, {"atom": "Ga109", "isotope": "Ga-69", "isotropic": 19.6, "principal_values": [6.5, 6.7, 45.5]}], "localised_orbitals": [{"eV": -0.45, "spin": "up", "filling": 1.0, "share_on_the_near_atoms": 0.52, "largest_shares": {"Al121": 0.17, "Ga126": 0.09, "Ga106": 0.06, "Ga109": 0.06}}, {"eV": 0.41, "spin": "down", "filling": 0.0, "share_on_the_near_atoms": 0.74, "largest_shares": {"Al121": 0.18, "Ga126": 0.15, "Ga106": 0.11, "Ga109": 0.11}}, {"eV": 1.12, "spin": "up", "filling": 0.0, "share_on_the_near_atoms": 0.6, "largest_shares": {"Ga109": 0.2, "Ga106": 0.19, "Ga107": 0.04, "Ga112": 0.04}}, {"eV": 1.27, "spin": "down", "filling": 0.0, "share_on_the_near_atoms": 0.57, "largest_shares": {"Ga109": 0.19, "Ga106": 0.18, "Ga107": 0.04, "Ga112": 0.04}}], "included_correction_for_periodic_images_eV": 0.17, "near_atoms_angstrom": {"Al121": [-1.44, 1.44, 1.46], "Ga126": [1.57, -1.57, 1.63], "Ga106": [-1.65, -1.62, -1.62], "Ga109": [1.62, 1.65, -1.63], "As119": [-2.82, 2.82, 0.0], "As118": [2.82, -2.82, -0.02], "As129": [0.01, 2.82, 2.84], "As136": [-2.82, -0.01, 2.84], "As98": [0.03, -2.84, -2.85], "As102": [2.84, -0.03, -2.85], "As120": [-2.86, -2.85, 0.04], "As117": [2.85, 2.86, 0.04], "As104": [-2.86, 0.04, -2.86], "As97": [-0.04, 2.86, -2.86], "As134": [2.85, 0.05, 2.87], "As130": [-0.05, -2.85, 2.87], "Ga94": [1.4, -1.4, -4.31]}}, "change of HSE06's formation energy in a cell of twice the area, eV": 0.0}, {"charge": "+1", "formation_energy_eV": {"HSE06": 3.15, "HISS": 3.47, "r²SCAN": 3.41}, "in_HSE06": {"net_spin_moment_mu_B": 0, "atoms": [{"atom": "Al121", "bonds_angstrom": {"As136": 2.47, "As119": 2.479, "As129": 2.558}, "bond_angles_degrees": [99.3, 99.4, 106.8], "iao_charge": 0.2, "iao_charge_in_the_clean_stack": 0.31}, {"atom": "Ga106", "bonds_angstrom": {"As120": 2.513, "As104": 2.518, "As98": 2.615}, "bond_angles_degrees": [95.8, 95.9, 102.9], "iao_charge": -0.05, "iao_charge_in_the_clean_stack": 0.09}, {"atom": "Ga109", "bonds_angstrom": {"As102": 2.394, "As97": 2.395, "As117": 2.401}, "bond_angles_degrees": [116.6, 117.8, 117.9], "iao_charge": 0.23, "iao_charge_in_the_clean_stack": 0.09}, {"atom": "Ga126", "bonds_angstrom": {"As130": 2.399, "As134": 2.404, "As118": 2.405}, "bond_angles_degrees": [115.2, 117.2, 117.6], "iao_charge": 0.2, "iao_charge_in_the_clean_stack": 0.09}], "distances_across_the_defect_angstrom": {"Al121–Ga106": 3.0, "Ga106–Ga126": 4.0, "Ga106–Ga109": 4.08, "Al121–Ga126": 4.11, "Al121–Ga109": 4.18, "Ga109–Ga126": 4.72}, "largest_move_of_a_host_atom_angstrom": {"within 5 Å": 0.58, "beyond": 0.17}, "localised_orbitals": [{"eV": 1.12, "spin": "both", "filling": 0.0, "share_on_the_near_atoms": 0.61, "largest_shares": {"Ga109": 0.17, "Ga126": 0.09, "Ga106": 0.09, "Al121": 0.06}}, {"eV": 1.46, "spin": "both", "filling": 0.0, "share_on_the_near_atoms": 0.58, "largest_shares": {"Ga109": 0.16, "Ga126": 0.12, "Ga106": 0.07, "Al121": 0.05}}, {"eV": 1.59, "spin": "both", "filling": 0.0, "share_on_the_near_atoms": 0.56, "largest_shares": {"Ga126": 0.13, "Al121": 0.12, "Ga106": 0.09, "As98": 0.04}}], "included_correction_for_periodic_images_eV": 0.06, "near_atoms_angstrom": {"Ga106": [-1.31, -1.01, -1.01], "Al121": [-1.39, 1.1, 1.11], "Ga126": [1.61, -1.66, 1.65], "Ga109": [1.66, 1.69, -1.68], "As98": [-0.06, -2.63, -2.64], "As129": [-0.06, 2.64, 2.66], "As104": [-2.8, 0.02, -2.76], "As120": [-2.79, -2.77, 0.01], "As119": [-2.81, 2.79, -0.02], "As136": [-2.81, -0.03, 2.79], "As134": [2.85, 0.02, 2.84], "As118": [2.85, -2.85, -0.03], "As102": [2.86, -0.02, -2.86], "As117": [2.87, 2.87, 0.03], "As97": [-0.05, 2.88, -2.87], "As130": [-0.05, -2.89, 2.86], "Ga94": [1.36, -1.42, -4.23]}}, "change of HSE06's formation energy in a cell of twice the area, eV": 0.01}, {"charge": "0", "formation_energy_eV": {"HSE06": 3.83, "HISS": 4.42, "r²SCAN": 3.82}, "in_HSE06": {"net_spin_moment_mu_B": 1, "atoms": [{"atom": "Al121", "bonds_angstrom": {"As119": 2.503, "As136": 2.572, "As129": 2.589}, "bond_angles_degrees": [93.3, 97.9, 99.0], "iao_charge": 0.18, "iao_charge_in_the_clean_stack": 0.31}, {"atom": "Ga106", "bonds_angstrom": {"As120": 2.49, "As104": 2.502, "As98": 2.57}, "bond_angles_degrees": [99.0, 99.2, 106.0], "iao_charge": -0.03, "iao_charge_in_the_clean_stack": 0.09}, {"atom": "Ga109", "bonds_angstrom": {"As117": 2.481, "As97": 2.494, "As102": 2.544}, "bond_angles_degrees": [100.8, 101.1, 106.9], "iao_charge": -0.02, "iao_charge_in_the_clean_stack": 0.09}, {"atom": "Ga126", "bonds_angstrom": {"As118": 2.4, "As134": 2.405, "As130": 2.405}, "bond_angles_degrees": [116.3, 116.4, 117.6], "iao_charge": 0.21, "iao_charge_in_the_clean_stack": 0.09}], "distances_across_the_defect_angstrom": {"Al121–Ga106": 3.02, "Al121–Ga109": 3.14, "Ga106–Ga109": 3.59, "Al121–Ga126": 4.0, "Ga106–Ga126": 4.12, "Ga109–Ga126": 4.16}, "largest_move_of_a_host_atom_angstrom": {"within 5 Å": 0.64, "beyond": 0.16}, "hirshfeld_spins": {"Ga109": 0.23, "Ga106": 0.17, "As117": 0.06, "As120": 0.06}, "hyperfine_couplings_MHz": [{"atom": "Ga109", "isotope": "Ga-69", "isotropic": 1498.8, "principal_values": [1452.8, 1459.4, 1584.3]}, {"atom": "Ga106", "isotope": "Ga-69", "isotropic": 1324.4, "principal_values": [1289.5, 1297.2, 1386.4]}, {"atom": "As120", "isotope": "As-75", "isotropic": 174.8, "principal_values": [158.0, 162.3, 204.2]}, {"atom": "As117", "isotope": "As-75", "isotropic": 164.4, "principal_values": [146.4, 150.9, 195.9]}], "localised_orbitals": [{"eV": 0.25, "spin": "up", "filling": 1.0, "share_on_the_near_atoms": 0.65, "largest_shares": {"Ga109": 0.18, "Ga106": 0.15, "Al121": 0.06, "As117": 0.05}}, {"eV": 0.94, "spin": "down", "filling": 0.0, "share_on_the_near_atoms": 0.65, "largest_shares": {"Ga109": 0.18, "Ga106": 0.15, "Al121": 0.07, "As117": 0.05}}, {"eV": 1.47, "spin": "up", "filling": 0.0, "share_on_the_near_atoms": 0.59, "largest_shares": {"Ga126": 0.22, "Al121": 0.07, "Ga106": 0.05, "Ga109": 0.05}}, {"eV": 1.52, "spin": "down", "filling": 0.0, "share_on_the_near_atoms": 0.59, "largest_shares": {"Ga126": 0.24, "Al121": 0.05, "Ga109": 0.05, "Ga106": 0.05}}], "included_correction_for_periodic_images_eV": 0.0, "near_atoms_angstrom": {"Al121": [-1.16, 1.11, 0.92], "Ga106": [-1.38, -1.12, -1.1], "Ga109": [1.18, 1.39, -1.16], "Ga126": [1.65, -1.65, 1.64], "As129": [-0.04, 2.67, 2.65], "As98": [-0.07, -2.67, -2.67], "As136": [-2.7, 0.02, 2.67], "As102": [2.71, 0.06, -2.7], "As119": [-2.77, 2.77, -0.04], "As104": [-2.83, 0.02, -2.8], "As97": [-0.02, 2.84, -2.8], "As120": [-2.83, -2.82, 0.0], "As117": [2.83, 2.84, 0.0], "As134": [2.88, 0.03, 2.84], "As130": [-0.03, -2.88, 2.84], "As118": [2.87, -2.86, -0.04], "Ga94": [1.38, -1.38, -4.17]}}, "change of HSE06's formation energy in a cell of twice the area, eV": 0.11, "higher_forms_without_the_electronic_search": {"r²SCAN": [{"eV_higher": 0.13, "net_spin_moment_mu_B": 1}]}}, {"charge": "−1", "formation_energy_eV": {"HSE06": 4.45, "HISS": 5.29, "r²SCAN": 4.23}, "in_HSE06": {"net_spin_moment_mu_B": 0, "atoms": [{"atom": "Al121", "bonds_angstrom": {"As119": 2.542, "As129": 2.695, "As136": 2.696, "Ga109": 2.741, "Ga106": 2.744}, "iao_charge": 0.15, "iao_charge_in_the_clean_stack": 0.31}, {"atom": "Ga106", "bonds_angstrom": {"As120": 2.482, "As104": 2.541, "As98": 2.627, "Al121": 2.744}, "bond_angles_degrees": [95.0, 96.9, 100.9, 105.5, 113.2, 140.3], "iao_charge": -0.09, "iao_charge_in_the_clean_stack": 0.09}, {"atom": "Ga109", "bonds_angstrom": {"As117": 2.483, "As97": 2.54, "As102": 2.628, "Al121": 2.741}, "bond_angles_degrees": [95.0, 96.9, 101.0, 105.5, 113.2, 140.2], "iao_charge": -0.09, "iao_charge_in_the_clean_stack": 0.09}, {"atom": "Ga126", "bonds_angstrom": {"As118": 2.398, "As130": 2.408, "As134": 2.408}, "bond_angles_degrees": [116.7, 116.7, 118.2], "iao_charge": 0.22, "iao_charge_in_the_clean_stack": 0.09}], "distances_across_the_defect_angstrom": {"Al121–Ga109": 2.74, "Al121–Ga106": 2.74, "Ga106–Ga109": 3.58, "Al121–Ga126": 3.92, "Ga106–Ga126": 4.1, "Ga109–Ga126": 4.11}, "new_bonds_angstrom": {"Ga106–Al121": 2.74, "Ga109–Al121": 2.74}, "largest_move_of_a_host_atom_angstrom": {"within 5 Å": 0.91, "beyond": 0.19}, "localised_orbitals": [{"eV": 0.37, "spin": "both", "filling": 1.0, "share_on_the_near_atoms": 0.65, "largest_shares": {"Ga106": 0.15, "Ga109": 0.15, "Al121": 0.08, "As117": 0.05}}, {"eV": 1.65, "spin": "both", "filling": 0.0, "share_on_the_near_atoms": 0.56, "largest_shares": {"Ga126": 0.25, "Al121": 0.06}}], "included_correction_for_periodic_images_eV": 0.0, "near_atoms_angstrom": {"Al121": [-1.02, 1.02, 0.71], "Ga106": [-1.43, -1.1, -0.99], "Ga109": [1.1, 1.43, -0.99], "Ga126": [1.67, -1.67, 1.64], "As136": [-2.64, 0.05, 2.62], "As129": [-0.05, 2.64, 2.62], "As102": [2.66, 0.1, -2.64], "As98": [-0.1, -2.66, -2.64], "As119": [-2.73, 2.73, -0.06], "As104": [-2.83, -0.01, -2.8], "As97": [0.01, 2.84, -2.8], "As134": [2.89, 0.03, 2.83], "As130": [-0.03, -2.89, 2.83], "As120": [-2.87, -2.87, -0.01], "As117": [2.87, 2.87, -0.01], "As118": [2.88, -2.88, -0.04], "Ga94": [1.37, -1.37, -4.12]}}, "change of HSE06's formation energy in a cell of twice the area, eV": 0.25, "higher_forms_without_the_electronic_search": {"r²SCAN": [{"eV_higher": 0.05, "net_spin_moment_mu_B": 0, "new_bonds_angstrom": {"Ga106–Ga126": 2.86, "Ga109–Al121": 2.82}}, {"eV_higher": 0.25, "net_spin_moment_mu_B": 0, "new_bonds_angstrom": {"Ga106–Ga109": 2.81}}, {"eV_higher": 0.28, "net_spin_moment_mu_B": 0, "new_bonds_angstrom": {"Ga109–Al121": 2.73, "Al121–Ga126": 2.85}}]}}, {"charge": "−2", "formation_energy_eV": {"HSE06": 5.6, "HISS": 6.71, "r²SCAN": 5.07}, "in_HSE06": {"net_spin_moment_mu_B": 1, "atoms": [{"atom": "Al121", "bonds_angstrom": {"As119": 2.677, "Ga109": 2.688, "Ga106": 2.688, "As129": 2.735, "As136": 2.735}, "iao_charge": 0.12, "iao_charge_in_the_clean_stack": 0.31}, {"atom": "Ga106", "bonds_angstrom": {"As120": 2.485, "As104": 2.541, "As98": 2.606, "Al121": 2.688}, "bond_angles_degrees": [96.5, 97.7, 104.3, 105.8, 111.9, 137.0], "iao_charge": -0.07, "iao_charge_in_the_clean_stack": 0.09}, {"atom": "Ga109", "bonds_angstrom": {"As117": 2.486, "As97": 2.541, "As102": 2.606, "Al121": 2.688}, "bond_angles_degrees": [96.5, 97.7, 104.3, 105.8, 111.9, 137.0], "iao_charge": -0.07, "iao_charge_in_the_clean_stack": 0.09}, {"atom": "Ga126", "bonds_angstrom": {"As130": 2.485, "As134": 2.485, "As118": 2.526}, "bond_angles_degrees": [102.7, 102.7, 109.2], "iao_charge": 0.02, "iao_charge_in_the_clean_stack": 0.09}], "distances_across_the_defect_angstrom": {"Al121–Ga109": 2.69, "Al121–Ga106": 2.69, "Al121–Ga126": 3.06, "Ga106–Ga109": 3.6, "Ga106–Ga126": 3.62, "Ga109–Ga126": 3.62}, "new_bonds_angstrom": {"Ga106–Al121": 2.69, "Ga109–Al121": 2.69}, "largest_move_of_a_host_atom_angstrom": {"within 5 Å": 1.07, "beyond": 0.22}, "hirshfeld_spins": {"Ga126": 0.27, "Al121": 0.1, "As134": 0.06, "As130": 0.06}, "hyperfine_couplings_MHz": [{"atom": "Ga126", "isotope": "Ga-69", "isotropic": 1437.0, "principal_values": [1371.8, 1377.0, 1562.0]}, {"atom": "Ga106", "isotope": "Ga-69", "isotropic": 314.6, "principal_values": [301.9, 309.1, 332.7]}, {"atom": "Ga109", "isotope": "Ga-69", "isotropic": 303.5, "principal_values": [291.2, 298.2, 321.1]}, {"atom": "As134", "isotope": "As-75", "isotropic": 113.7, "principal_values": [93.1, 96.6, 151.5]}], "localised_orbitals": [{"eV": 0.47, "spin": "up", "filling": 1.0, "share_on_the_near_atoms": 0.65, "largest_shares": {"Ga109": 0.14, "Ga106": 0.14, "Al121": 0.09, "As117": 0.05}}, {"eV": 0.54, "spin": "down", "filling": 1.0, "share_on_the_near_atoms": 0.65, "largest_shares": {"Ga109": 0.14, "Ga106": 0.14, "Al121": 0.09, "As117": 0.05}}, {"eV": 0.73, "spin": "up", "filling": 1.0, "share_on_the_near_atoms": 0.68, "largest_shares": {"Ga126": 0.21, "Al121": 0.08, "As130": 0.05, "As134": 0.05}}, {"eV": 1.48, "spin": "down", "filling": 0.0, "share_on_the_near_atoms": 0.65, "largest_shares": {"Ga126": 0.22, "Al121": 0.09, "As134": 0.05, "Ga106": 0.05}}], "included_correction_for_periodic_images_eV": 0.08, "near_atoms_angstrom": {"Al121": [-0.85, 0.85, 0.71], "Ga106": [-1.42, -1.12, -1.03], "Ga109": [1.12, 1.42, -1.03], "Ga126": [1.26, -1.26, 1.4], "As129": [-0.03, 2.62, 2.62], "As136": [-2.62, 0.03, 2.62], "As102": [2.67, 0.1, -2.65], "As98": [-0.1, -2.67, -2.65], "As119": [-2.68, 2.68, -0.01], "As118": [2.76, -2.76, 0.05], "As104": [-2.85, 0.0, -2.8], "As97": [0.0, 2.85, -2.8], "As134": [2.87, 0.0, 2.82], "As130": [0.0, -2.87, 2.82], "As120": [-2.86, -2.87, 0.0], "As117": [2.87, 2.86, 0.0], "Ga94": [1.37, -1.37, -4.12]}}, "change of HSE06's formation energy in a cell of twice the area, eV": 0.18, "higher_forms_without_the_electronic_search": {"r²SCAN": [{"eV_higher": 0.3, "net_spin_moment_mu_B": 1, "new_bonds_angstrom": {"Ga106–Ga109": 2.41, "Ga106–Al121": 2.55, "Ga106–Ga126": 2.48}, "broken_bonds_angstrom": {"As98–Ga106": 3.64, "As104–Ga106": 3.66, "Ga106–As120": 3.76}}]}}, {"charge": "−3", "formation_energy_eV": {"HSE06": 6.67, "HISS": 8.0, "r²SCAN": 5.9}, "in_HSE06": {"net_spin_moment_mu_B": 0, "atoms": [{"atom": "Al121", "bonds_angstrom": {"Ga126": 2.594, "Ga106": 2.6, "Ga109": 2.601}, "bond_angles_degrees": [86.3, 88.7, 88.8], "iao_charge": 0.07, "iao_charge_in_the_clean_stack": 0.31}, {"atom": "Ga106", "bonds_angstrom": {"As120": 2.506, "As104": 2.521, "As98": 2.593, "Al121": 2.6}, "bond_angles_degrees": [97.1, 98.9, 106.2, 109.5, 111.3, 131.0], "iao_charge": -0.06, "iao_charge_in_the_clean_stack": 0.09}, {"atom": "Ga109", "bonds_angstrom": {"As117": 2.507, "As97": 2.521, "As102": 2.592, "Al121": 2.601}, "bond_angles_degrees": [97.2, 98.9, 106.2, 109.6, 111.2, 131.0], "iao_charge": -0.06, "iao_charge_in_the_clean_stack": 0.09}, {"atom": "Ga126", "bonds_angstrom": {"As134": 2.498, "As130": 2.499, "Al121": 2.594, "As118": 2.606}, "bond_angles_degrees": [97.4, 97.4, 108.4, 110.3, 110.4, 130.7], "iao_charge": -0.06, "iao_charge_in_the_clean_stack": 0.09}, {"atom": "As119", "bonds_angstrom": {"Ga105": 2.44, "Ga111": 2.44, "Ga127": 2.483}, "bond_angles_degrees": [102.0, 102.0, 106.3], "iao_charge": -0.16, "iao_charge_in_the_clean_stack": -0.14}, {"atom": "As129", "bonds_angstrom": {"Ga141": 2.444, "Ga125": 2.454, "Ga137": 2.478}, "bond_angles_degrees": [101.6, 103.5, 105.0], "iao_charge": -0.15, "iao_charge_in_the_clean_stack": -0.14}, {"atom": "As136", "bonds_angstrom": {"Ga138": 2.444, "Ga128": 2.454, "Ga143": 2.478}, "bond_angles_degrees": [101.6, 103.4, 105.0], "iao_charge": -0.15, "iao_charge_in_the_clean_stack": -0.14}], "distances_across_the_defect_angstrom": {"Al121–Ga126": 2.59, "Al121–Ga106": 2.6, "Al121–Ga109": 2.6, "Ga106–Ga109": 3.56, "Ga109–Ga126": 3.63, "Ga106–Ga126": 3.63}, "new_bonds_angstrom": {"Ga106–Al121": 2.6, "Ga109–Al121": 2.6, "Al121–Ga126": 2.59}, "broken_bonds_angstrom": {"As119–Al121": 2.96, "Al121–As129": 2.83, "Al121–As136": 2.83}, "largest_move_of_a_host_atom_angstrom": {"within 5 Å": 1.36, "beyond": 0.25}, "localised_orbitals": [{"eV": 0.68, "spin": "both", "filling": 1.0, "share_on_the_near_atoms": 0.65, "largest_shares": {"Ga109": 0.14, "Ga106": 0.13, "Al121": 0.1, "As117": 0.05}}, {"eV": 0.82, "spin": "both", "filling": 1.0, "share_on_the_near_atoms": 0.66, "largest_shares": {"Ga126": 0.16, "Al121": 0.1, "As119": 0.06, "Ga106": 0.05}}], "included_correction_for_periodic_images_eV": 0.21, "near_atoms_angstrom": {"Al121": [-0.61, 0.61, 0.68], "Ga109": [1.09, 1.42, -1.11], "Ga106": [-1.42, -1.09, -1.11], "Ga126": [1.14, -1.13, 1.47], "As136": [-2.6, 0.03, 2.62], "As129": [-0.03, 2.6, 2.62], "As119": [-2.66, 2.66, 0.03], "As102": [2.68, 0.1, -2.67], "As98": [-0.1, -2.68, -2.67], "As118": [2.7, -2.7, 0.11], "As120": [-2.84, -2.85, -0.01], "As117": [2.85, 2.84, -0.01], "As97": [-0.02, 2.89, -2.83], "As104": [-2.89, 0.02, -2.83], "As130": [0.04, -2.9, 2.86], "As134": [2.9, -0.03, 2.86], "Ga94": [1.37, -1.37, -4.13], "Ga138": [-1.42, -1.46, 4.17], "Ga141": [1.46, 1.43, 4.17], "Ga128": [-4.19, -1.42, 1.44], "Ga125": [1.42, 4.19, 1.44], "Ga111": [-4.24, 1.48, -1.4], "Ga105": [-1.48, 4.24, -1.4], "Ga143": [-4.1, 1.33, 4.09], "Ga137": [-1.33, 4.1, 4.09], "Ga127": [-4.15, 4.15, 1.34]}}, "change of HSE06's formation energy in a cell of twice the area, eV": 0.17, "higher_forms_without_the_electronic_search": {"HSE06": [{"eV_higher": 0.22, "net_spin_moment_mu_B": 0, "new_bonds_angstrom": {"Ga106–Ga109": 2.42, "Ga106–Al121": 2.44, "Ga106–Ga126": 2.41}, "broken_bonds_angstrom": {"As98–Ga106": 3.79, "As104–Ga106": 3.76, "Ga106–As120": 3.78}}], "r²SCAN": [{"eV_higher": 0.18, "net_spin_moment_mu_B": 0, "new_bonds_angstrom": {"Ga106–Ga109": 2.4, "Ga106–Al121": 2.43, "Ga106–Ga126": 2.39}, "broken_bonds_angstrom": {"As98–Ga106": 3.85, "As104–Ga106": 3.81, "Ga106–As120": 3.84}}]}}], "charges_tried_and_not_held": {"r²SCAN": {"−4": "an electron lay in the stack's own empty states, wholly or in part"}}, "agreement_of_the_functionals": {"formation_energies_of_one_sign": "7 of 7"}, "run_times": ["r²SCAN relaxation in our DFT code, 14 runs (191 to 192 atoms): 116 to 608 s each on 16 vCPUs (AMD EPYC, AMD EPYC 9755, Intel Xeon, Intel Xeon 6975P-C, Intel Xeon Platinum 8488C).", "search of the defect's forms with the learned potential PET-MAD, 2 runs (191 atoms): 153 to 178 s each on 16 vCPUs (AMD EPYC, Intel Xeon).", "r²SCAN single point with a search for lower states in our DFT code (192 atoms): 127 s on 32 vCPUs (AMD EPYC).", "r²SCAN rough single points on the proposed forms in our DFT code, 8 runs (191 atoms): 227 to 566 s each on 16 vCPUs (AMD EPYC 9755, Intel Xeon).", "r²SCAN relaxation in our DFT code, 15 runs (191 atoms): 280 to 875 s each on 32 vCPUs (AMD EPYC, AMD EPYC 9755, Intel Xeon).", "r²SCAN relaxation in our DFT code, 33 runs (191 atoms): 12 to 36 s each on one H100.", "relaxations with a learned potential, and not DFT, 14 runs (191 atoms): 3 to 17 s each on one shared H100.", "r²SCAN single point with a search for lower states in our DFT code, 7 runs (191 atoms): 15 to 18 s each on one H100.", "HSE06 relaxation in our DFT code (192 atoms): 215 s on 32 vCPUs (AMD EPYC).", "HSE06 single point with a search for lower states in our DFT code, 18 runs (191 to 192 atoms): 52 to 60 s each on one H100.", "HSE06 relaxation in our DFT code, 17 runs (191 to 383 atoms): 17 to 140 s each on one H100.", "HISS single point with a search for lower states in our DFT code, 8 runs (191 to 192 atoms): 65 to 76 s each on one H100.", "TASK single point with a search for lower states in our DFT code, 7 runs (191 atoms): 15 to 21 s each on one H100.", "TASK single point with a search for lower states in our DFT code (192 atoms): 129 s on 32 vCPUs (AMD EPYC).", "HSE06 relaxation in our DFT code (384 atoms): 46 s on one H200."]}